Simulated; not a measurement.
{"formula": "HfPtCuGa", "space_group": "F-43m", "property": "relaxed structure and formation energy", "method": {"name": "r²SCAN", "program": "dft", "known_error": "On alloys and other crystals with few anions or none in our tests, it missed measured formation enthalpies by 0.05 eV per atom and volumes by 1.5% on average. Its competing phases and elements may have used any of our builds. Put on one zero, their energies agreed within 0.13 meV per atom in nine of ten, but about one magnetic run in fifty ended in another state."}, "notes": ["A learned potential took the relaxation's first steps, and DFT finished it. No distortion of lower symmetry was looked for, except any that an order of spins or orbitals brings, so the crystal may be unstable against one.", "The values with spin–orbit coupling rest on a further run, with no atom moved. All the others leave it out.", "The hull is built from a list of measured and predicted phases of these elements, in the same method. Most of those were relaxed by a learned potential and then loosely by DFT, which in a few left the potential's cell as it was.", "In our tests the cohesive energies of 22 transition metals missed by 0.4 eV per atom on average, and a compound carries its elements' errors in proportion.", "The states at the Fermi level are averaged over about 0.1 eV.", "The formation energy is relative to hcp Hf, fcc Pt, fcc Cu and α-Ga.", "Our list of phases has no other structure of this formula, so none was compared."], "structure": {"cell": {"a": 6.294}, "sites": [["Hf", "4a", 0, 0, 0], ["Pt", "4c", 0.25, 0.25, 0.25], ["Cu", "4d", 0.75, 0.75, 0.75], ["Ga", "4b", 0.5, 0.5, 0.5]], "relaxed_in": "r²SCAN", "before_relaxation": {"source": "a calculated one from the Alexandria database", "space_group": "F-43m", "cell": {"a": 6.348}, "sites": [["Hf", "4a", 0, 0, 0], ["Pt", "4c", 0.25, 0.25, 0.25], ["Cu", "4d", 0.75, 0.75, 0.75], ["Ga", "4b", 0.5, 0.5, 0.5]]}}, "values": {"formation_energy_eV_per_atom": -0.666, "energy_above_hull_meV_per_atom": 117, "cohesive_energy_eV_per_atom": 5.36, "band_gap_eV": 0.0, "states_at_fermi_level_per_eV_per_atom": 0.3, "unenhanced_sommerfeld_coefficient_mJ_per_K2_per_mol_of_atoms": 0.71, "density_g_per_cm3": 13.5, "volume_Å3_per_atom": 15.59, "magnetic_order": "none", "formation_energy_with_spin_orbit_eV_per_atom": -0.661, "band_gap_with_spin_orbit_eV": 0.0, "states_at_fermi_level_with_spin_orbit_per_eV_per_atom": 0.29, "dimensions_of_bonding": 3, "is_polar": false, "nearest_neighbours_Å": {"Hf–Cu": 2.73, "Hf–Pt": 2.73, "Pt–Ga": 2.73}, "neighbours": {"Hf": "4 Pt at 2.73 Å, 4 Cu at 2.73 Å and 6 Ga at 3.15 Å", "Pt": "4 Ga at 2.73 Å, 4 Hf at 2.73 Å and 6 Cu at 3.15 Å", "Cu": "4 Hf at 2.73 Å, 4 Ga at 2.73 Å and 6 Pt at 3.15 Å", "Ga": "4 Pt at 2.73 Å, 4 Cu at 2.73 Å and 6 Hf at 3.15 Å"}, "lowest_mixture_of_other_formulas": [{"formula": "HfPtGa", "space_group": "P-62c", "share_of_atoms": 0.75, "formation_energy_eV_per_atom": -1.044, "structure_is_from": "the Materials Project"}, {"formula": "Cu", "share_of_atoms": 0.25}], "energy_above_that_mixture_meV_per_atom": 117}, "notes_on_the_results": {"notes": ["No lower state came from starting with parallel spins.", "It has no gap, as the valence and conduction bands overlap, by at least 0.68 eV.", "With spin–orbit coupling it has no gap, as the valence and conduction bands overlap by at least 0.62 eV. Without it there is none, as they overlap by at least 0.68 eV. The two overlaps come from different k-points, so a change in them needn't all be the coupling's."]}, "run_times": {"relaxation_and_ground_state": ["The learned potential PET-MAD, first guess at the structure, which DFT may not use (4 atoms): 12 s on 4 vCPUs (AMD EPYC).", "r²SCAN single point, 4 runs (4 atoms): from 6 s (5×5×5 k-mesh, spin-polarised) to 7 s (8×8×8 k-mesh, spin-polarised, light settings) on 4 vCPUs (Intel Xeon), summing to 26 s.", "r²SCAN relaxation, 2 runs (4 atoms, 4 steps): 12 s (9×9×9 k-mesh) and 17 s (15×15×15 k-mesh) on 4 vCPUs (Intel Xeon).", "r²SCAN single point with band energies, 4 runs (4 atoms, 9×9×9 k-mesh): from 6 s (bands at 20 k-points) to 14 s (bands at 378 k-points) on 4 vCPUs, summing to 36 s.", "r²SCAN single point with density of states (4 atoms, 13×13×13 k-mesh): 12 s on 4 vCPUs (AMD EPYC).", "r²SCAN+SOC single point with density of states (4 atoms, 13×13×13 k-mesh): 11 s on 16 vCPUs (Intel Xeon).", "r²SCAN+SOC single point with band energies (4 atoms, 13×13×13 k-mesh, bands at 10 k-points): 32 s on 4 vCPUs (Intel Xeon).", "Together these used 13 vCPU-minutes."]}}